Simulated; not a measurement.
{"formula": "CaYIn2Te4", "space_group": "P2/m", "property": "Bader charges", "method": {"name": "r²SCAN+rVV10, with Bader's analysis of the density", "program": "our DFT code", "known_error": "In our tests on over 100 crystals, our DFT code's and VASP's mean charges of an element differed by 0.01 e in the median, and by about 0.3 e at most, in perchlorates, where our DFT code's match a calculation with all the electrons."}, "notes": ["Sites are numbered by element in the order of the structure's list, and are given only where an element's atoms differ by 0.05 e or more.", "A Bader charge is not an oxidation state: in a salt it's usually smaller, and in an alloy it also counts how the atoms share the space.", "Our own script averages the atoms' charges, and gives any maximum of the density on a bond between two like atoms of a non-metal or metalloid to those atoms.", "Electrons between the atoms, as in an electride, count as an atom's unless the density has a maximum there.", "The values leave out spin–orbit coupling."], "values": {"mean_charges_e": {"Ca": 1.45, "Y": 1.82, "In": 0.65, "Te": -1.14}, "charges_of_unlike_sites_e": {"In1": 0.59, "In2": 0.7}, "mean_basin_volumes_Å3": {"Ca": 14.9, "Y": 16.7, "In": 25.9, "Te": 43.4}}, "structure": {"cell": {"a": 7.697, "b": 4.384, "c": 8.021, "beta": 108.28}, "sites": [["Ca", "1a", 0, 0, 0], ["Y", "1e", 0.5, 0.5, 0], ["In", "1f", 0, 0.5, 0.5], ["In", "1g", 0.5, 0, 0.5], ["Te", "2m", 0.2643, 0, 0.7655], ["Te", "2n", 0.2579, 0.5, 0.2411]], "relaxed_in": "r²SCAN+rVV10", "starting_structure": "a calculated one from the Alexandria database"}, "ground_state": {"method": "r²SCAN+rVV10", "program": "our DFT code", "energy_above_hull_meV_per_atom": 86, "magnetic_order": "none"}, "run_times": {"this_property": ["Our DFT code, r²SCAN+rVV10 single point with Bader charges (8 atoms, 378 k-points): 18 s on 16 vCPUs (AMD EPYC)."]}}